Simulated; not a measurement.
{"series": "on Si(100)-(2×1), with one H on each dimer atom: SiH₃L binds at Si–H and loses L as HL", "what_changes": "the ligand L", "about": "These values are gathered from the members' own records, and the series may have further members that aren't given here. A pair of members is compared in the methods that have both. The methods disagree on it if two put it in opposite orders, each by more than any stated margin, and it's otherwise too close to tell if one is within that margin. Signs are counted likewise. A percentage is null where the mean size is within the margin. Agreement between methods doesn't show that they're right.", "quantities": [{"quantity": "the barrier from the lowest earlier minimum on the surface to the saddle, in eV", "methods_and_checks": ["Plane-wave PAW DFT on slabs in VASP 6.6.1, with no zero-point terms. A learned potential proposed the structures, r²SCAN+rVV10 converged them, and any other method is a single point on those. This sort of step hasn't been checked against measurements. Where 17 of our saddles' energies from the gas were set against experiments, mostly for small molecules on silicon and metals, r²SCAN+rVV10 was off by 0.38 eV on average (70% of their mean size), and too low in 16. On the same structures the error was 0.30 eV (55%) in rev-vdW-DF2, 0.28 eV (51%) in RPBE. These checks, and any counts of repeated searches, are from calculations in our DFT code, another code. On our DFT code's structures for 81 cases, VASP's barriers and energies differed from that code's by a mean 0.016 eV in r²SCAN+rVV10 (1.4% of their mean size), by 0.009 eV or less in HSE06-D3(BJ) and RPBE (under 1%), and by 0.031 eV in rev-vdW-DF2 (3%). In the 38 quickest of 64 cases that were repeated whole, r²SCAN+rVV10's values differed by a median 0.013 eV (1%). But three of those searches ended with another path or site, and had values up to fourfold, or 1.5 eV, apart. RPBE has no dispersion term, so can put a state that dispersion binds, as it does a large adsorbed molecule, far too high. The methods' agreement is therefore also counted without it. A value “on a cluster” is a hybrid's on the slab, corrected to the named method on a cluster that is cut from it, and so isn't independent of that hybrid's."], "members": [{"member": "NEt₂", "note": "Its own record lists a doubt. Its saddle is very loose, or another motion's.", "r²SCAN+rVV10": 0.87, "CCSD(T) on a cluster": 1.0, "HSE06-D3(BJ)": 0.79, "rev-vdW-DF2": 0.8, "RPBE": 0.84, "ωB97M-V on a cluster": 1.0}, {"member": "NMe₂", "r²SCAN+rVV10": 0.91, "CCSD(T) on a cluster": 1.03, "HSE06-D3(BJ)": 0.83, "rev-vdW-DF2": 0.83, "RPBE": 0.89, "ωB97M-V on a cluster": 1.03}, {"member": "NSi₂H₆", "r²SCAN+rVV10": 1.67, "CCSD(T) on a cluster": 1.81, "HSE06-D3(BJ)": 1.51, "rev-vdW-DF2": 1.51, "RPBE": 1.68, "ωB97M-V on a cluster": 1.78}, {"member": "NsBu₂", "r²SCAN+rVV10": 0.92, "HSE06-D3(BJ)": 0.81, "rev-vdW-DF2": 0.86, "RPBE": 1.14, "ωB97M-V on a cluster": 1.03}, {"member": "SiH₃", "r²SCAN+rVV10": 2.19, "CCSD(T) on a cluster": 2.64, "HSE06-D3(BJ)": 2.25, "rev-vdW-DF2": 2.12, "RPBE": 2.0, "ωB97M-V on a cluster": 2.6}], "agreement": {"margin": 0.03, "all methods but CCSD(T) on a cluster and RPBE and ωB97M-V on a cluster": {"on_each_member's_sign": {"agree": 5, "disagree": 0}, "on_each_pair's_order": {"agree": 7, "disagree": 0, "too_close_to_tell": 3}}, "all methods": {"on_each_member's_sign": {"agree": 5, "disagree": 0}, "on_each_pair's_order": {"agree": 7, "disagree": 0, "too_close_to_tell": 3}}, "HSE06-D3(BJ) against r²SCAN+rVV10": {"on_each_member's_sign": {"agree": 5, "disagree": 0}, "on_each_pair's_order": {"agree": 8, "disagree": 0, "too_close_to_tell": 2}, "mean_difference": -0.074, "mean_absolute_difference_as_percent_of_the_mean_size": 7.5, "mean_absolute_difference_in_changes_between_members_as_percent_of_their_mean_size": 13.8}, "rev-vdW-DF2 against r²SCAN+rVV10": {"on_each_member's_sign": {"agree": 5, "disagree": 0}, "on_each_pair's_order": {"agree": 8, "disagree": 0, "too_close_to_tell": 2}, "mean_difference": -0.088, "mean_absolute_difference_as_percent_of_the_mean_size": 6.7, "mean_absolute_difference_in_changes_between_members_as_percent_of_their_mean_size": 6.2}, "RPBE against r²SCAN+rVV10": {"on_each_member's_sign": {"agree": 5, "disagree": 0}, "on_each_pair's_order": {"agree": 9, "disagree": 0, "too_close_to_tell": 1}, "mean_difference": -0.002, "mean_absolute_difference_as_percent_of_the_mean_size": 7.2, "mean_absolute_difference_in_changes_between_members_as_percent_of_their_mean_size": 25.3}, "ωB97M-V on a cluster against r²SCAN+rVV10": {"on_each_member's_sign": {"agree": 5, "disagree": 0}, "on_each_pair's_order": {"agree": 7, "disagree": 0, "too_close_to_tell": 3}, "mean_difference": 0.176, "mean_absolute_difference_as_percent_of_the_mean_size": 13.4, "mean_absolute_difference_in_changes_between_members_as_percent_of_their_mean_size": 18.2}, "CCSD(T) on a cluster against r²SCAN+rVV10": {"on_each_member's_sign": {"agree": 4, "disagree": 0}, "on_each_pair's_order": {"agree": 5, "disagree": 0, "too_close_to_tell": 1}, "mean_difference": 0.21, "mean_absolute_difference_as_percent_of_the_mean_size": 14.9, "mean_absolute_difference_in_changes_between_members_as_percent_of_their_mean_size": 21.2}}}, {"quantity": "the largest rise on the whole way from the reactants to the products, any desorption included, in eV", "methods_and_checks": ["Plane-wave PAW DFT on slabs in VASP 6.6.1, with no zero-point terms. A learned potential proposed the structures, r²SCAN+rVV10 converged them, and any other method is a single point on those. This sort of step hasn't been checked against measurements. Where 17 of our saddles' energies from the gas were set against experiments, mostly for small molecules on silicon and metals, r²SCAN+rVV10 was off by 0.38 eV on average (70% of their mean size), and too low in 16. On the same structures the error was 0.30 eV (55%) in rev-vdW-DF2, 0.28 eV (51%) in RPBE. These checks, and any counts of repeated searches, are from calculations in our DFT code, another code. On our DFT code's structures for 81 cases, VASP's barriers and energies differed from that code's by a mean 0.016 eV in r²SCAN+rVV10 (1.4% of their mean size), by 0.009 eV or less in HSE06-D3(BJ) and RPBE (under 1%), and by 0.031 eV in rev-vdW-DF2 (3%). In the 38 quickest of 64 cases that were repeated whole, r²SCAN+rVV10's values differed by a median 0.013 eV (1%). But three of those searches ended with another path or site, and had values up to fourfold, or 1.5 eV, apart. RPBE has no dispersion term, so can put a state that dispersion binds, as it does a large adsorbed molecule, far too high. The methods' agreement is therefore also counted without it. A value “on a cluster” is a hybrid's on the slab, corrected to the named method on a cluster that is cut from it, and so isn't independent of that hybrid's."], "members": [{"member": "NEt₂", "note": "Its own record lists a doubt. Its saddle is very loose, or another motion's.", "r²SCAN+rVV10": 0.87, "CCSD(T) on a cluster": 1.0, "HSE06-D3(BJ)": 0.79, "rev-vdW-DF2": 0.8, "RPBE": 1.28, "ωB97M-V on a cluster": 1.0}, {"member": "NMe₂", "r²SCAN+rVV10": 0.91, "CCSD(T) on a cluster": 1.03, "HSE06-D3(BJ)": 0.83, "rev-vdW-DF2": 0.83, "RPBE": 1.15, "ωB97M-V on a cluster": 1.03}, {"member": "NSi₂H₆", "r²SCAN+rVV10": 1.67, "CCSD(T) on a cluster": 1.81, "HSE06-D3(BJ)": 1.51, "rev-vdW-DF2": 1.51, "RPBE": 2.03, "ωB97M-V on a cluster": 1.78}, {"member": "NsBu₂", "r²SCAN+rVV10": 0.92, "HSE06-D3(BJ)": 0.81, "rev-vdW-DF2": 0.86, "RPBE": 1.45, "ωB97M-V on a cluster": 1.03}, {"member": "SiH₃", "r²SCAN+rVV10": 2.19, "CCSD(T) on a cluster": 2.64, "HSE06-D3(BJ)": 2.25, "rev-vdW-DF2": 2.12, "RPBE": 2.39, "ωB97M-V on a cluster": 2.6}], "agreement": {"margin": 0.03, "all methods but CCSD(T) on a cluster and RPBE and ωB97M-V on a cluster": {"on_each_member's_sign": {"agree": 5, "disagree": 0}, "on_each_pair's_order": {"agree": 7, "disagree": 0, "too_close_to_tell": 3}}, "all methods": {"on_each_member's_sign": {"agree": 5, "disagree": 0}, "on_each_pair's_order": {"agree": 7, "disagree": 1, "too_close_to_tell": 2}}, "HSE06-D3(BJ) against r²SCAN+rVV10": {"on_each_member's_sign": {"agree": 5, "disagree": 0}, "on_each_pair's_order": {"agree": 8, "disagree": 0, "too_close_to_tell": 2}, "mean_difference": -0.074, "mean_absolute_difference_as_percent_of_the_mean_size": 7.5, "mean_absolute_difference_in_changes_between_members_as_percent_of_their_mean_size": 13.8}, "rev-vdW-DF2 against r²SCAN+rVV10": {"on_each_member's_sign": {"agree": 5, "disagree": 0}, "on_each_pair's_order": {"agree": 8, "disagree": 0, "too_close_to_tell": 2}, "mean_difference": -0.088, "mean_absolute_difference_as_percent_of_the_mean_size": 6.7, "mean_absolute_difference_in_changes_between_members_as_percent_of_their_mean_size": 6.2}, "RPBE against r²SCAN+rVV10": {"on_each_member's_sign": {"agree": 5, "disagree": 0}, "on_each_pair's_order": {"agree": 8, "disagree": 1, "too_close_to_tell": 1}, "mean_difference": 0.348, "mean_absolute_difference_as_percent_of_the_mean_size": 26.5, "mean_absolute_difference_in_changes_between_members_as_percent_of_their_mean_size": 24.4}, "ωB97M-V on a cluster against r²SCAN+rVV10": {"on_each_member's_sign": {"agree": 5, "disagree": 0}, "on_each_pair's_order": {"agree": 7, "disagree": 0, "too_close_to_tell": 3}, "mean_difference": 0.176, "mean_absolute_difference_as_percent_of_the_mean_size": 13.4, "mean_absolute_difference_in_changes_between_members_as_percent_of_their_mean_size": 18.2}, "CCSD(T) on a cluster against r²SCAN+rVV10": {"on_each_member's_sign": {"agree": 4, "disagree": 0}, "on_each_pair's_order": {"agree": 5, "disagree": 0, "too_close_to_tell": 1}, "mean_difference": 0.21, "mean_absolute_difference_as_percent_of_the_mean_size": 14.9, "mean_absolute_difference_in_changes_between_members_as_percent_of_their_mean_size": 21.2}}}, {"quantity": "the saddle's energy from the gas, in eV", "methods_and_checks": ["Plane-wave PAW DFT on slabs in VASP 6.6.1, with no zero-point terms. A learned potential proposed the structures, r²SCAN+rVV10 converged them, and any other method is a single point on those. This sort of step hasn't been checked against measurements. Where 17 of our saddles' energies from the gas were set against experiments, mostly for small molecules on silicon and metals, r²SCAN+rVV10 was off by 0.38 eV on average (70% of their mean size), and too low in 16. On the same structures the error was 0.30 eV (55%) in rev-vdW-DF2, 0.28 eV (51%) in RPBE. These checks, and any counts of repeated searches, are from calculations in our DFT code, another code. On our DFT code's structures for 81 cases, VASP's barriers and energies differed from that code's by a mean 0.016 eV in r²SCAN+rVV10 (1.4% of their mean size), by 0.009 eV or less in HSE06-D3(BJ) and RPBE (under 1%), and by 0.031 eV in rev-vdW-DF2 (3%). In the 38 quickest of 64 cases that were repeated whole, r²SCAN+rVV10's values differed by a median 0.013 eV (1%). But three of those searches ended with another path or site, and had values up to fourfold, or 1.5 eV, apart. RPBE has no dispersion term, so can put a state that dispersion binds, as it does a large adsorbed molecule, far too high. The methods' agreement is therefore also counted without it. A value “on a cluster” is a hybrid's on the slab, corrected to the named method on a cluster that is cut from it, and so isn't independent of that hybrid's."], "members": [{"member": "NEt₂", "note": "Its own record lists a doubt. Its saddle is very loose, or another motion's.", "r²SCAN+rVV10": 0.42, "CCSD(T) on a cluster": 0.45, "HSE06-D3(BJ)": 0.2, "rev-vdW-DF2": 0.32, "RPBE": 1.28, "ωB97M-V on a cluster": 0.43}, {"member": "NMe₂", "r²SCAN+rVV10": 0.54, "CCSD(T) on a cluster": 0.57, "HSE06-D3(BJ)": 0.34, "rev-vdW-DF2": 0.44, "RPBE": 1.15, "ωB97M-V on a cluster": 0.57}, {"member": "NSi₂H₆", "r²SCAN+rVV10": 1.22, "CCSD(T) on a cluster": 1.22, "HSE06-D3(BJ)": 0.87, "rev-vdW-DF2": 1.02, "RPBE": 2.03, "ωB97M-V on a cluster": 1.18}, {"member": "NsBu₂", "r²SCAN+rVV10": 0.41, "HSE06-D3(BJ)": 0.15, "rev-vdW-DF2": 0.31, "RPBE": 1.45, "ωB97M-V on a cluster": 0.42}, {"member": "SiH₃", "r²SCAN+rVV10": 1.84, "CCSD(T) on a cluster": 2.15, "HSE06-D3(BJ)": 1.71, "rev-vdW-DF2": 1.72, "RPBE": 2.39, "ωB97M-V on a cluster": 2.09}], "agreement": {"margin": 0.03, "all methods but CCSD(T) on a cluster and RPBE and ωB97M-V on a cluster": {"on_each_member's_sign": {"agree": 5, "disagree": 0}, "on_each_pair's_order": {"agree": 9, "disagree": 0, "too_close_to_tell": 1}}, "all methods": {"on_each_member's_sign": {"agree": 5, "disagree": 0}, "on_each_pair's_order": {"agree": 7, "disagree": 3}}, "HSE06-D3(BJ) against r²SCAN+rVV10": {"on_each_member's_sign": {"agree": 5, "disagree": 0}, "on_each_pair's_order": {"agree": 9, "disagree": 0, "too_close_to_tell": 1}, "mean_difference": -0.232, "mean_absolute_difference_as_percent_of_the_mean_size": 26.2, "mean_absolute_difference_in_changes_between_members_as_percent_of_their_mean_size": 13.7}, "rev-vdW-DF2 against r²SCAN+rVV10": {"on_each_member's_sign": {"agree": 5, "disagree": 0}, "on_each_pair's_order": {"agree": 9, "disagree": 0, "too_close_to_tell": 1}, "mean_difference": -0.124, "mean_absolute_difference_as_percent_of_the_mean_size": 14.0, "mean_absolute_difference_in_changes_between_members_as_percent_of_their_mean_size": 6.0}, "RPBE against r²SCAN+rVV10": {"on_each_member's_sign": {"agree": 5, "disagree": 0}, "on_each_pair's_order": {"agree": 7, "disagree": 2, "too_close_to_tell": 1}, "mean_difference": 0.774, "mean_absolute_difference_as_percent_of_the_mean_size": 87.4, "mean_absolute_difference_in_changes_between_members_as_percent_of_their_mean_size": 33.6}, "ωB97M-V on a cluster against r²SCAN+rVV10": {"on_each_member's_sign": {"agree": 5, "disagree": 0}, "on_each_pair's_order": {"agree": 9, "disagree": 0, "too_close_to_tell": 1}, "mean_difference": 0.052, "mean_absolute_difference_as_percent_of_the_mean_size": 7.7, "mean_absolute_difference_in_changes_between_members_as_percent_of_their_mean_size": 16.4}, "CCSD(T) on a cluster against r²SCAN+rVV10": {"on_each_member's_sign": {"agree": 4, "disagree": 0}, "on_each_pair's_order": {"agree": 6, "disagree": 0}, "mean_difference": 0.0925, "mean_absolute_difference_as_percent_of_the_mean_size": 9.2, "mean_absolute_difference_in_changes_between_members_as_percent_of_their_mean_size": 18.8}}}, {"quantity": "the adsorption energy, in eV", "methods_and_checks": ["Plane-wave PAW DFT on slabs in VASP 6.6.1, with no zero-point terms. A learned potential proposed the structures, r²SCAN+rVV10 converged them, and any other method is a single point on those. This sort of step hasn't been checked against measurements. Where 17 of our saddles' energies from the gas were set against experiments, mostly for small molecules on silicon and metals, r²SCAN+rVV10 was off by 0.38 eV on average (70% of their mean size), and too low in 16. On the same structures the error was 0.30 eV (55%) in rev-vdW-DF2, 0.28 eV (51%) in RPBE. These checks, and any counts of repeated searches, are from calculations in our DFT code, another code. On our DFT code's structures for 81 cases, VASP's barriers and energies differed from that code's by a mean 0.016 eV in r²SCAN+rVV10 (1.4% of their mean size), by 0.009 eV or less in HSE06-D3(BJ) and RPBE (under 1%), and by 0.031 eV in rev-vdW-DF2 (3%). In the 38 quickest of 64 cases that were repeated whole, r²SCAN+rVV10's values differed by a median 0.013 eV (1%). But three of those searches ended with another path or site, and had values up to fourfold, or 1.5 eV, apart. RPBE has no dispersion term, so can put a state that dispersion binds, as it does a large adsorbed molecule, far too high. The methods' agreement is therefore also counted without it. A value “on a cluster” is a hybrid's on the slab, corrected to the named method on a cluster that is cut from it, and so isn't independent of that hybrid's."], "members": [{"member": "NEt₂", "note": "Its own record lists a doubt.", "r²SCAN+rVV10": -0.46, "CCSD(T) on a cluster": -0.55, "HSE06-D3(BJ)": -0.59, "rev-vdW-DF2": -0.48, "RPBE": 0.44, "ωB97M-V on a cluster": -0.57}, {"member": "NMe₂", "r²SCAN+rVV10": -0.37, "CCSD(T) on a cluster": -0.46, "HSE06-D3(BJ)": -0.49, "rev-vdW-DF2": -0.39, "RPBE": 0.26, "ωB97M-V on a cluster": -0.46}, {"member": "NSi₂H₆", "r²SCAN+rVV10": -0.44, "CCSD(T) on a cluster": -0.58, "HSE06-D3(BJ)": -0.64, "rev-vdW-DF2": -0.49, "RPBE": 0.35, "ωB97M-V on a cluster": -0.6}, {"member": "NsBu₂", "r²SCAN+rVV10": -0.51, "HSE06-D3(BJ)": -0.65, "rev-vdW-DF2": -0.55, "RPBE": 0.31, "ωB97M-V on a cluster": -0.62}, {"member": "SiH₃", "r²SCAN+rVV10": -0.36, "CCSD(T) on a cluster": -0.49, "HSE06-D3(BJ)": -0.54, "rev-vdW-DF2": -0.4, "RPBE": 0.4, "ωB97M-V on a cluster": -0.51}], "agreement": {"margin": 0.03, "all methods but CCSD(T) on a cluster and RPBE and ωB97M-V on a cluster": {"on_each_member's_sign": {"agree": 5, "disagree": 0}, "on_each_pair's_order": {"agree": 7, "disagree": 0, "too_close_to_tell": 3}}, "all methods": {"on_each_member's_sign": {"agree": 0, "disagree": 5}, "on_each_pair's_order": {"agree": 3, "disagree": 5, "too_close_to_tell": 2}}, "HSE06-D3(BJ) against r²SCAN+rVV10": {"on_each_member's_sign": {"agree": 5, "disagree": 0}, "on_each_pair's_order": {"agree": 7, "disagree": 0, "too_close_to_tell": 3}, "mean_difference": -0.154, "mean_absolute_difference_as_percent_of_the_mean_size": 36.0, "mean_absolute_difference_in_changes_between_members_as_percent_of_their_mean_size": 53.8}, "rev-vdW-DF2 against r²SCAN+rVV10": {"on_each_member's_sign": {"agree": 5, "disagree": 0}, "on_each_pair's_order": {"agree": 8, "disagree": 0, "too_close_to_tell": 2}, "mean_difference": -0.034, "mean_absolute_difference_as_percent_of_the_mean_size": 7.9, "mean_absolute_difference_in_changes_between_members_as_percent_of_their_mean_size": 20.5}, "RPBE against r²SCAN+rVV10": {"on_each_member's_sign": {"agree": 0, "disagree": 5}, "on_each_pair's_order": {"agree": 4, "disagree": 4, "too_close_to_tell": 2}, "mean_difference": 0.78, "mean_absolute_difference_as_percent_of_the_mean_size": 182.2, "mean_absolute_difference_in_changes_between_members_as_percent_of_their_mean_size": 153.8}, "ωB97M-V on a cluster against r²SCAN+rVV10": {"on_each_member's_sign": {"agree": 5, "disagree": 0}, "on_each_pair's_order": {"agree": 7, "disagree": 0, "too_close_to_tell": 3}, "mean_difference": -0.124, "mean_absolute_difference_as_percent_of_the_mean_size": 29.0, "mean_absolute_difference_in_changes_between_members_as_percent_of_their_mean_size": 46.2}, "CCSD(T) on a cluster against r²SCAN+rVV10": {"on_each_member's_sign": {"agree": 4, "disagree": 0}, "on_each_pair's_order": {"agree": 4, "disagree": 0, "too_close_to_tell": 2}, "mean_difference": -0.113, "mean_absolute_difference_as_percent_of_the_mean_size": 27.6, "mean_absolute_difference_in_changes_between_members_as_percent_of_their_mean_size": 51.4}}}, {"quantity": "the reaction energy, in eV", "methods_and_checks": ["Plane-wave PAW DFT on slabs in VASP 6.6.1, with no zero-point terms. A learned potential proposed the structures, r²SCAN+rVV10 converged them, and any other method is a single point on those. This sort of step hasn't been checked against measurements. Where 17 of our saddles' energies from the gas were set against experiments, mostly for small molecules on silicon and metals, r²SCAN+rVV10 was off by 0.38 eV on average (70% of their mean size), and too low in 16. On the same structures the error was 0.30 eV (55%) in rev-vdW-DF2, 0.28 eV (51%) in RPBE. These checks, and any counts of repeated searches, are from calculations in our DFT code, another code. On our DFT code's structures for 81 cases, VASP's barriers and energies differed from that code's by a mean 0.016 eV in r²SCAN+rVV10 (1.4% of their mean size), by 0.009 eV or less in HSE06-D3(BJ) and RPBE (under 1%), and by 0.031 eV in rev-vdW-DF2 (3%). In the 38 quickest of 64 cases that were repeated whole, r²SCAN+rVV10's values differed by a median 0.013 eV (1%). But three of those searches ended with another path or site, and had values up to fourfold, or 1.5 eV, apart. RPBE has no dispersion term, so can put a state that dispersion binds, as it does a large adsorbed molecule, far too high. The methods' agreement is therefore also counted without it. A value “on a cluster” is a hybrid's on the slab, corrected to the named method on a cluster that is cut from it, and so isn't independent of that hybrid's."], "members": [{"member": "NEt₂", "note": "Its own record lists a doubt.", "r²SCAN+rVV10": 0.02, "CCSD(T) on a cluster": 0.04, "HSE06-D3(BJ)": -0.15, "rev-vdW-DF2": -0.03, "RPBE": -0.05, "ωB97M-V on a cluster": 0.05}, {"member": "NMe₂", "r²SCAN+rVV10": 0.09, "CCSD(T) on a cluster": 0.09, "HSE06-D3(BJ)": -0.09, "rev-vdW-DF2": 0.04, "RPBE": 0.09, "ωB97M-V on a cluster": 0.11}, {"member": "NSi₂H₆", "r²SCAN+rVV10": 0.24, "CCSD(T) on a cluster": 0.24, "HSE06-D3(BJ)": 0.06, "rev-vdW-DF2": 0.17, "RPBE": 0.2, "ωB97M-V on a cluster": 0.26}, {"member": "NsBu₂", "r²SCAN+rVV10": -0.01, "HSE06-D3(BJ)": -0.17, "rev-vdW-DF2": -0.06, "RPBE": -0.17, "ωB97M-V on a cluster": 0.04}, {"member": "SiH₃", "r²SCAN+rVV10": -0.3, "CCSD(T) on a cluster": -0.4, "HSE06-D3(BJ)": -0.39, "rev-vdW-DF2": -0.34, "RPBE": -0.11, "ωB97M-V on a cluster": -0.38}], "agreement": {"margin": 0.03, "all methods but CCSD(T) on a cluster and RPBE and ωB97M-V on a cluster": {"on_each_member's_sign": {"agree": 2, "disagree": 1, "too_close_to_tell": 2}, "on_each_pair's_order": {"agree": 9, "disagree": 0, "too_close_to_tell": 1}}, "all methods": {"on_each_member's_sign": {"agree": 2, "disagree": 3}, "on_each_pair's_order": {"agree": 8, "disagree": 1, "too_close_to_tell": 1}}, "HSE06-D3(BJ) against r²SCAN+rVV10": {"on_each_member's_sign": {"agree": 2, "disagree": 1, "too_close_to_tell": 2}, "on_each_pair's_order": {"agree": 9, "disagree": 0, "too_close_to_tell": 1}, "mean_difference": -0.156, "mean_absolute_difference_as_percent_of_the_mean_size": 118.2, "mean_absolute_difference_in_changes_between_members_as_percent_of_their_mean_size": 16.9}, "rev-vdW-DF2 against r²SCAN+rVV10": {"on_each_member's_sign": {"agree": 3, "disagree": 0, "too_close_to_tell": 2}, "on_each_pair's_order": {"agree": 9, "disagree": 0, "too_close_to_tell": 1}, "mean_difference": -0.052, "mean_absolute_difference_as_percent_of_the_mean_size": 39.4, "mean_absolute_difference_in_changes_between_members_as_percent_of_their_mean_size": 5.1}, "RPBE against r²SCAN+rVV10": {"on_each_member's_sign": {"agree": 3, "disagree": 0, "too_close_to_tell": 2}, "on_each_pair's_order": {"agree": 8, "disagree": 1, "too_close_to_tell": 1}, "mean_difference": -0.016, "mean_absolute_difference_as_percent_of_the_mean_size": 69.7, "mean_absolute_difference_in_changes_between_members_as_percent_of_their_mean_size": 65.3}, "ωB97M-V on a cluster against r²SCAN+rVV10": {"on_each_member's_sign": {"agree": 3, "disagree": 0, "too_close_to_tell": 2}, "on_each_pair's_order": {"agree": 9, "disagree": 0, "too_close_to_tell": 1}, "mean_difference": 0.008, "mean_absolute_difference_as_percent_of_the_mean_size": 30.3, "mean_absolute_difference_in_changes_between_members_as_percent_of_their_mean_size": 22.9}, "CCSD(T) on a cluster against r²SCAN+rVV10": {"on_each_member's_sign": {"agree": 3, "disagree": 0, "too_close_to_tell": 1}, "on_each_pair's_order": {"agree": 6, "disagree": 0}, "mean_difference": -0.02, "mean_absolute_difference_as_percent_of_the_mean_size": 18.5, "mean_absolute_difference_in_changes_between_members_as_percent_of_their_mean_size": 21.3}}}]}